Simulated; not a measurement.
{"material": "amorphous SiO₂/largely crystalline HfO₂ with an oxide layer of 75% Al and 25% Ge", "family": "dipole layers between amorphous silica and largely crystalline hafnia", "design": {"dopant": "Ge", "codopant": "Al", "share": 75}, "added_cations_1e14_per_cm2": {"Al": 5.44, "Ge": 1.81}, "method": "Learned potentials made this structure. NEP89 quenched the two films, and PET-MAD relaxed them, and then, with every mass set to 25 u, melted the middle of the stack at 5000 K, held it at 3200 K for 4.5 ps, cooled it to 1400 K in 9 ps and then to 100 K, and relaxed it. r²SCAN at 500 eV (PAW, Γ point, dipole correction) then relaxed it for up to 12 steps, towards 0.12 eV/Å. Atoms tagged 0 stayed where the potentials put them, and those tagged 2 moved as one body. The undoped stacks' and crystalline oxides' values were calculated beforehand in the DFT code, with the same PAW files. A threshold shift is the vacuum step of a blank, which is the same stack with a layer of HfO₂, less this stack's.", "check_against_measurements": "This method missed its check: for six elements, differences between mean shifts were 0.32 V off, where 0.25 was allowed and predicting no change gives 0.44. That supports a large change's direction, and not its size. The other quantities are unchecked. Measured with Al alone, in other stacks: +40 mV for each 10¹⁴/cm² (Suarez-Segovia et al., IEEE Electron Device Letters), and +0.12 V for 0.56 nm of its oxide (Zheng et al., IEEE Transactions on Electron Devices, 2022). No measured shift was compared for Ge.", "limits": "There is no silicon channel, gate metal or fixed charge, and the layer was put at the interface by hand. The potentials have no explicit long-range electrostatics. PET-MAD's energies favour large dipoles more than r²SCAN's do, so it probably exaggerates differences between layers. The slab's free faces can set its gap. The melt's height is fixed by an assumed volume for each oxide, which the added thickness mostly repeats.", "note": "This is one small glass. Its step scatters from glass to glass by 0.6 to 1.2 V, depending on the layer, so only the mean of many is a prediction. A state's shares are as the DFT code divides it among the atoms, and another division would give other shares.", "zero_of_the_shifts": "The blank only adds HfO₂ to HfO₂, which should shift nothing, yet its vacuum step lies 0.26 ± 0.05 V from that of the stack with no layer, for an unknown cause. So the zero of these shifts is unsure by about that much, and those from the blank were mostly more negative than the measured ones.", "threshold_shift_of_all_cells_V": {"mean": 0.224, "standard_error": 0.083, "cells": 125, "mean_from_the_stack_with_no_layer": 0.476}, "r2SCAN": {"vacuum_step_hafnia_less_silica_eV": -2.63, "slab_gap_eV": 4.11, "highest_filled_state_shares": {"O": 0.96, "Si": 0.04, "Hf": 0.0, "Al": 0.0, "Ge": 0.0}, "lowest_empty_state_shares": {"O": 0.4, "Si": 0.0, "Hf": 0.59, "Al": 0.0, "Ge": 0.0}, "threshold_shift_V": 0.772, "largest_force_left_eV_per_angstrom": 0.445, "dopants": {"Al": {"effective_coordination_number": 4.23, "oxygen_bond_angstrom": 1.805, "share_of_its_oxygens_on_Si": 0.14, "share_of_its_oxygens_on_Hf": 0.73}, "Ge": {"effective_coordination_number": 3.94, "oxygen_bond_angstrom": 1.763, "share_of_its_oxygens_on_Si": 0.25, "share_of_its_oxygens_on_Hf": 0.38}}, "Si_O_Si_bridges": 44, "oxygens_on_one_Si": 8, "O_O_bonds": 0}, "structure_from_the_learned_potentials": {"cell_angstrom": [10.5, 10.5, 29.0], "elements": "O O Si O Si O O O O O Si Si O O O O O O O Si O O Si O O O O O Si O O O O Si O Si O Si O O Si O O O Si O O O Si O Si Si Si Si Si O O O O O O O O O Si Si Si Si O Si O Si Hf O O O Hf Hf O O O O O O Hf Hf O O O O O O O O O O O O O O O Hf Hf O O Hf Hf O O Hf Hf O O O Hf O O Hf Hf Hf O Hf O O O O O Hf O O Hf Hf O Hf O O O O Hf Hf O O Hf Hf Al O Al Al Al O O Al Al O O O O Ge O O O O O Ge O", "tags": "000100110111100000111011001101010000010101100100101111111100111110000000112212212121222121111221222222112111122221221122112121122211211112121112111111111111111111111", "positions_angstrom": [[3.497, 2.172, 6.486], [4.709, 10.22, 8.813], [0.591, 2.062, 8.848], [7.333, 2.538, 9.35], [2.102, 1.363, 6.496], [1.678, 7.81, 5.388], [0.768, 1.84, 10.42], [4.286, 3.349, 11.421], [9.574, 1.588, 8.504], [8.497, 0.789, 10.867], [7.195, 4.053, 9.849], [9.615, 4.918, 11.486], [6.391, 4.586, 11.145], [1.025, 2.388, 5.83], [9.637, 4.157, 6.579], [4.038, 8.484, 6.04], [7.383, 0.137, 8.455], [5.687, 0.768, 6.646], [5.363, 8.017, 10.682], [4.884, 4.81, 11.703], [10.254, 6.192, 10.647], [10.448, 8.305, 9.121], [4.722, 1.011, 9.819], [8.697, 4.382, 10.279], [1.365, 6.654, 7.769], [8.922, 6.267, 8.199], [8.039, 7.689, 10.257], [2.473, 7.861, 10.018], [2.509, 8.99, 6.146], [9.053, 7.591, 14.483], [2.26, 10.498, 5.621], [3.399, 1.06, 10.749], [4.19, 7.248, 8.417], [8.236, 1.189, 9.323], [9.948, 6.637, 5.853], [6.011, 10.142, 7.787], [7.526, 5.428, 6.159], [4.028, 7.284, 10.026], [5.747, 3.474, 6.561], [7.091, 9.49, 12.045], [4.978, 2.168, 7.1], [9.004, 5.497, 12.847], [10.331, 3.571, 12.044], [4.911, 2.234, 8.743], [9.001, 5.64, 6.708], [7.011, 7.081, 12.644], [5.216, 6.1, 6.521], [1.629, 1.094, 8.044], [0.686, 2.208, 11.984], [0.963, 3.523, 8.208], [6.866, 8.05, 11.359], [9.395, 7.092, 9.549], [7.19, 0.58, 11.854], [3.516, 2.087, 12.011], [8.109, 6.515, 13.717], [4.028, 5.854, 10.791], [4.884, 5.157, 13.266], [2.118, 2.677, 12.515], [6.573, 4.87, 8.614], [2.074, 9.091, 7.699], [7.323, 1.393, 13.226], [5.906, 0.988, 10.932], [0.472, 0.816, 12.886], [4.173, 1.427, 13.328], [0.797, 0.23, 14.382], [6.244, 4.941, 7.006], [4.938, 7.596, 7.048], [1.471, 7.997, 8.694], [6.199, 8.6, 7.321], [1.042, 6.544, 6.17], [1.518, 5.007, 5.886], [0.704, 3.779, 6.605], [8.051, 6.269, 18.395], [4.377, 2.68, 19.998], [6.248, 6.566, 21.797], [9.748, 4.043, 21.607], [6.2, 3.596, 19.549], [7.998, 5.451, 22.089], [7.994, 9.33, 23.543], [8.115, 2.624, 19.375], [6.248, 4.042, 21.605], [8.081, 5.091, 20.013], [2.748, 6.565, 21.798], [8.047, 1.519, 16.254], [4.497, 5.452, 22.089], [0.996, 0.203, 22.075], [8.001, 6.891, 23.609], [7.928, 10.39, 19.954], [9.747, 1.322, 21.789], [0.86, 7.875, 19.679], [4.28, 7.902, 19.222], [9.112, 10.03, 17.719], [4.549, 5.197, 19.788], [4.495, 9.331, 23.547], [4.498, 6.89, 23.612], [8.038, 7.812, 19.759], [6.245, 9.294, 21.593], [4.496, 4.077, 23.558], [9.748, 6.568, 21.787], [4.495, 1.635, 23.603], [9.748, 9.297, 21.591], [6.248, 8.04, 23.179], [4.834, 6.267, 18.005], [4.544, 10.404, 19.935], [2.748, 9.292, 21.593], [8.767, 8.916, 15.908], [9.845, 3.703, 19.512], [1.043, 5.238, 19.881], [10.355, 2.044, 17.694], [0.996, 5.451, 22.088], [9.748, 8.039, 23.174], [0.998, 4.077, 23.56], [0.997, 1.634, 23.606], [6.059, 3.224, 14.972], [2.748, 8.04, 23.18], [2.746, 1.318, 21.787], [9.56, 7.554, 17.592], [4.253, 2.244, 15.081], [9.747, 2.784, 23.187], [6.247, 2.784, 23.185], [0.824, 10.487, 19.773], [9.641, 9.096, 19.429], [7.996, 4.077, 23.561], [9.306, 2.957, 14.754], [2.746, 4.041, 21.604], [6.434, 4.935, 18.035], [2.773, 0.248, 18.251], [4.496, 0.202, 22.073], [0.992, 6.89, 23.609], [6.247, 1.318, 21.791], [7.679, 1.01, 18.177], [2.786, 3.93, 19.484], [7.997, 1.635, 23.607], [2.625, 9.162, 19.414], [6.95, 9.279, 15.521], [5.89, 2.03, 18.244], [1.075, 2.69, 19.804], [0.996, 9.33, 23.545], [0.85, 6.522, 18.21], [7.997, 0.205, 22.074], [6.227, 10.032, 17.918], [1.154, 1.452, 15.414], [6.152, 8.894, 19.518], [2.747, 2.784, 23.183], [2.942, 5.266, 15.934], [6.434, 7.458, 17.903], [5.754, 5.024, 14.758], [4.235, 1.359, 18.673], [5.457, 9.69, 16.305], [2.866, 2.567, 18.027], [4.676, 5.637, 16.056], [1.396, 1.427, 18.541], [7.626, 2.339, 14.656], [2.685, 5.46, 17.791], [2.98, 3.685, 15.328], [9.816, 10.412, 15.047], [4.21, 8.441, 16.152], [2.498, 8.323, 15.846], [9.796, 5.072, 18.009], [1.992, 6.672, 15.475], [4.613, 0.72, 16.209], [1.81, 9.464, 14.652], [7.302, 5.745, 14.886], [9.944, 1.868, 15.951], [1.862, 8.31, 17.518]]}, "structure_after_r2SCAN": {"cell_angstrom": [10.5, 10.5, 29.0], "elements": "O O Si O Si O O O O O Si Si O O O O O O O Si O O Si O O O O O Si O O O O Si O Si O Si O O Si O O O Si O O O Si O Si Si Si Si Si O O O O O O O O O Si Si Si Si O Si O Si Hf O O O Hf Hf O O O O O O Hf Hf O O O O O O O O O O O O O O O Hf Hf O O Hf Hf O O Hf Hf O O O Hf O O Hf Hf Hf O Hf O O O O O Hf O O Hf Hf O Hf O O O O Hf Hf O O Hf Hf Al O Al Al Al O O Al Al O O O O Ge O O O O O Ge O", "tags": "000100110111100000111011001101010000010101100100101111111100111110000000112212212121222121111221222222112111122221221122112121122211211112121112111111111111111111111", "positions_angstrom": [[3.497, 2.172, 6.486], [4.709, 10.22, 8.813], [0.591, 2.062, 8.848], [7.361, 2.546, 9.301], [2.102, 1.363, 6.496], [1.678, 7.81, 5.388], [0.733, 1.985, 10.45], [3.542, 3.452, 11.112], [9.574, 1.588, 8.504], [8.428, 0.771, 10.862], [7.039, 3.994, 9.88], [9.455, 5.04, 11.606], [5.977, 4.213, 11.077], [1.025, 2.388, 5.83], [9.637, 4.157, 6.579], [4.038, 8.484, 6.04], [7.383, 0.137, 8.455], [5.687, 0.768, 6.646], [5.27, 8.148, 10.645], [4.49, 4.704, 11.506], [10.063, 6.266, 10.708], [10.448, 8.305, 9.121], [4.673, 0.998, 9.773], [8.426, 4.409, 10.562], [1.365, 6.654, 7.769], [8.922, 6.267, 8.199], [7.95, 7.797, 10.183], [2.443, 7.948, 10.023], [2.509, 8.99, 6.146], [8.396, 7.533, 14.643], [2.26, 10.498, 5.621], [3.301, 0.952, 10.63], [4.19, 7.248, 8.417], [8.236, 1.189, 9.323], [9.948, 6.637, 5.853], [6.011, 10.142, 7.787], [7.526, 5.428, 6.159], [3.983, 7.38, 9.992], [5.747, 3.474, 6.561], [7.011, 9.514, 12.068], [4.978, 2.168, 7.1], [8.819, 5.557, 12.984], [10.467, 3.844, 12.08], [4.911, 2.234, 8.743], [9.001, 5.64, 6.708], [6.78, 7.004, 12.463], [5.216, 6.1, 6.521], [1.629, 1.094, 8.044], [0.499, 2.332, 12.003], [0.963, 3.523, 8.208], [6.771, 8.113, 11.295], [9.322, 7.154, 9.527], [7.092, 0.608, 11.818], [3.333, 2.031, 11.825], [7.68, 6.442, 13.708], [3.943, 5.925, 10.642], [4.366, 5.019, 13.064], [1.969, 2.216, 12.709], [6.573, 4.87, 8.614], [2.074, 9.091, 7.699], [7.128, 1.561, 13.089], [5.835, 1.007, 10.875], [-0.199, 1.125, 12.83], [4.273, 1.668, 13.065], [-0.056, 0.333, 14.24], [6.244, 4.941, 7.006], [4.938, 7.596, 7.048], [1.471, 7.997, 8.694], [6.199, 8.6, 7.321], [1.042, 6.544, 6.17], [1.518, 5.007, 5.886], [0.704, 3.779, 6.605], [7.154, 6.492, 18.074], [3.481, 2.911, 19.643], [5.338, 6.801, 21.453], [8.838, 4.278, 21.264], [5.294, 3.827, 19.198], [7.087, 5.686, 21.746], [7.083, 9.565, 23.199], [7.194, 2.863, 19.056], [5.338, 4.277, 21.262], [7.171, 5.32, 19.677], [1.837, 6.8, 21.455], [7.377, 1.643, 15.956], [3.587, 5.687, 21.745], [0.086, 0.438, 21.731], [7.09, 7.126, 23.266], [7.022, 10.624, 19.618], [8.836, 1.558, 21.445], [0.008, 8.109, 19.369], [3.392, 8.136, 18.918], [8.295, 10.284, 17.432], [3.636, 5.441, 19.443], [3.585, 9.566, 23.203], [3.587, 7.125, 23.269], [7.119, 8.041, 19.458], [5.334, 9.529, 21.25], [3.585, 4.312, 23.215], [8.837, 6.803, 21.444], [3.585, 1.87, 23.26], [8.837, 9.532, 21.248], [5.338, 8.276, 22.836], [3.933, 6.527, 17.647], [3.668, 10.647, 19.583], [1.837, 9.527, 21.249], [7.9, 9.125, 15.674], [8.961, 3.922, 19.184], [0.148, 5.469, 19.541], [9.46, 2.433, 17.565], [0.086, 5.686, 21.744], [8.837, 8.274, 22.831], [0.088, 4.312, 23.216], [0.086, 1.87, 23.262], [5.332, 3.31, 14.908], [1.837, 8.275, 22.836], [1.836, 1.553, 21.444], [8.697, 7.811, 17.42], [3.495, 2.387, 14.711], [8.837, 3.019, 22.844], [5.336, 3.019, 22.842], [-0.08, 10.725, 19.468], [8.754, 9.286, 19.106], [7.086, 4.312, 23.218], [8.498, 3.437, 14.725], [1.835, 4.276, 21.26], [5.529, 5.17, 17.699], [1.851, 0.472, 17.949], [3.585, 0.437, 21.73], [0.082, 7.125, 23.266], [5.336, 1.553, 21.448], [6.79, 1.229, 17.878], [1.892, 4.165, 19.148], [7.086, 1.87, 23.264], [1.74, 9.365, 19.072], [6.084, 9.452, 15.153], [4.995, 2.247, 17.887], [0.211, 2.929, 19.59], [0.085, 9.565, 23.202], [-0.035, 6.736, 17.898], [7.086, 0.44, 21.73], [5.385, 10.244, 17.564], [0.109, 1.473, 15.427], [5.256, 9.123, 19.181], [1.837, 3.019, 22.84], [2.144, 5.434, 15.542], [5.551, 7.686, 17.589], [5.085, 5.082, 14.62], [3.326, 1.584, 18.322], [4.618, 9.867, 15.963], [1.923, 2.783, 17.726], [3.881, 5.809, 15.722], [0.501, 1.658, 18.317], [6.919, 2.587, 14.448], [1.794, 5.671, 17.4], [2.198, 3.824, 15.02], [9.019, 10.203, 14.532], [3.408, 8.564, 15.982], [1.718, 8.476, 15.528], [8.903, 5.298, 17.679], [1.288, 6.867, 15.01], [3.676, 0.854, 15.872], [1.165, 9.757, 14.445], [6.679, 5.68, 14.721], [9.109, 2.292, 15.842], [1.004, 8.469, 17.171]]}, "run_times": ["melt and quench of 2 cells with the learned potential PET-MAD, 64 runs (165 atoms): 2,256 to 6,742 s each on 4 vCPUs (AMD EPYC, Intel Xeon).", "r²SCAN relaxation, 128 runs (165 atoms): 96 to 715 s each on 16 vCPUs (AMD EPYC, Intel Xeon).", "HSE06 single point, 4 runs (165 atoms): 383 to 537 s each on 16 vCPUs (AMD EPYC)."]}